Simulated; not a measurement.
{"title": "Selective deposition: binding and first reactions of MoCl₅ [molybdenum pentachloride] on bare TiN(100)", "notation": "A star marks what is bound to the surface.", "series": [{"series": "Selective deposition: MoCl₅ [molybdenum pentachloride] on each surface", "what_changes": "the surface"}, {"series": "Selective deposition: each precursor on bare TiN(100)", "what_changes": "the precursor"}], "method": {"slab": "The slab was cut from the bulk crystal, with 4 atomic layers. The lowest 2 are held at the bulk's places. For this record DFT relaxed all but the 52 held atoms of the slab's 104 (Ti₅₂N₅₂), in a periodic cell of 10.77 by 10.77 Å at 90° (1.16 nm²) that is 25 Å high.", "dft": "Plane-wave PAW DFT, with a cutoff of 510 eV (around which the plane waves fade out), a 3×3 mesh of k-points centred on Γ, Gaussian smearing of 0.2 eV and a dipole correction. Each gas is one molecule in a box, at the same cutoff. Structures were converged on r²SCAN+rVV10's own forces, to 0.03 eV/Å unless a doubt says otherwise, by our optimiser, in which a learned potential only chooses the next point. Each energy is then a single point with a search for lower electronic states, magnetic ones included. The values in optB88-vdW, rev-vdW-DF2 and RPBE are such single points on r²SCAN+rVV10's structures, and not those methods' own minima or saddles. RPBE has no dispersion term, so can put a state that dispersion binds, as it does a large adsorbed molecule, far too high.", "search_for_poses": "Poses of the whole molecule were proposed by the learned potential PET-MAD-S 1.6.0 and another learned potential, from 208 starts and by brief heating. DFT relaxed 3 of the lowest. The bound state is the lowest that stayed whole, of those and of the reactions' own starts, and a lower one may exist.", "search_for_reactions": "The sorts of reaction were chosen by rule, from the molecule's groups and the face's sites. Each was searched with the potential PET-MAD (PET-MAD-S 1.6, learned from r²SCAN without spin), with D3(BJ) added, from many docked starts at a few sites of each kind and from the lowest poses, by climbing from half-made bonds and by driving them. DFT followed the likeliest paths of the likeliest sorts, going by their tops and by how firmly their products are held. A product is its own path's, and a lower one may lie at another site. A saddle has a negative curvature in DFT, and was followed down on both sides. No barrier was searched for between the gas, the bound state and a path's own start. A lower path, or another reaction altogether, may exist.", "states": "All of these are r²SCAN+rVV10's, unless a key names another method. An atom's number is its place in the cell, and a bonded neighbour is any atom within about 1.3 times the sum of the covalent radii, which at a saddle can be a mere contact. Energies count from the surface before the step, with any arriving gas far away. An imaginary wavenumber is from DFT's curvature along a direction that the optimiser's model gave, so its size is a lower limit. Atoms' moments are Hirshfeld's. Where a molecule has no bound empty level, its LUMO is a state of its box. A d band's centre is taken from 10 eV below the Fermi level to 5 eV above. The dipole is the whole cell's, and is positive where its positive end is on top. Lists of vibrations hold the other atoms still, and so can give a smaller imaginary one. Positions are those of the molecule and the atoms that hold it, with the vacuum along +z."}, "known_errors": ["This method's transition states missed our check against measurements: r²SCAN+rVV10 put 18 of 19, mostly of small molecules on silicon and metals, lower against the gas than experiments do, and was off by 0.38 eV on average (76% of their mean size, or 3.7 decades in a rate at 250 °C), and rev-vdW-DF2 by 0.30 eV (59%). A second check judged r²SCAN+rVV10's mean errors by pass marks that we fixed beforehand. Its measurements are mostly of small molecules, and its desorptions mostly of weakly bound ones, near 200 K. The 55 free-energy barriers to desorption from metals were 22% off, mostly too high, which passes, but is no better than guessing one value for all (rev-vdW-DF2 was 30% off, mostly too low, and misses). Without Au and Ag r²SCAN+rVV10's error is 32%, which would miss. The 31 on bare oxides and graphite were 18% off, which passes (rev-vdW-DF2 was 29% off, and misses). The 20 prefactors of desorption were 1.5 decades off, mostly too high, which only just passes, but is no better than guessing one value for all. The 16 free-energy barriers to a first reaction on metals were 26% off, mostly too low, which misses (rev-vdW-DF2 was 26% off, mostly too low, and misses). The 14 free-energy barriers to a layer's decomposition on metals were 51% off, mostly too high, which misses, and is no better than guessing one value for all (rev-vdW-DF2 was 50% off, and misses). The worst was four times too high, in a perfect layer that left its fragments no free site, and 3 more layers gave no value. The 10 chances that a precursor reacts at a collision were 4.2 decades off, too high in 8, which misses, and is no better than guessing one value for all (rev-vdW-DF2 was 4.0 decades off, too high in 8, and misses). About half of those references are our estimates from the dose that saturates a face, whereas the calculation is for its best site. The 12 chances that H₂ or CH₄ reacts at a collision with a metal were 1.6 decades off, too high in 12, which passes (rev-vdW-DF2 was 1.0 decades off, too high in 10, and passes). The 43 full layers' densities were 27% off, which misses. On metals the outcome was right for 42 of 43 molecules that react on heating, and 18 of 27 that leave whole, which misses. Another 5 of its slowest cases hadn't ended. No rate was checked for a precursor of Mo, Ru or Hf, on a native oxide, or for any precursor on a layer.", "In r²SCAN+rVV10, 39 bound states moved by 0.02 eV on average (1% of the binding), and by 0.2 eV at most. The tops of 34 fastest reactions moved by 0.11 eV (11% of the barrier): four were lower by 0.1 to 0.5 eV, and three were higher, the worst by 0.8 and 1.2 eV. Once a slower reaction's top fell by 0.5 eV, which made it the fastest. Both searches share their potentials and their rules for sites, so they can miss the same path.", "Outside the rates, energies are electronic ones, extrapolated to no smearing, with no zero-point, thermal or entropy terms and no spin–orbit coupling. They hold for this slab and coverage, and the slab's size wasn't varied for this case.", "The face is one ideal slab, without steps, defects or impurities other than any that its description names, and it carries one such molecule in each cell.", "These are calculated steps on ideal slabs, and no forecast of whether or where a film grows, even where the methods agree. A rule that we built on such steps called 22 of 50 published cases of selective deposition rightly (44%), where always saying “no selectivity” gets 25."], "binding": {"value": {"quantity": "adsorption energy, which is negative where it binds. With its sign turned it's the barrier to desorption, if none lies in the way of adsorption", "eV": {"r²SCAN+rVV10": -6.57, "optB88-vdW": -5.89, "rev-vdW-DF2": -5.69, "RPBE": -3.85}, "agreement": "The slab's 3 methods with dispersion agree on the sign, and span 0.88 eV, or 13% of r²SCAN+rVV10's value. RPBE, without dispersion, has the same sign as r²SCAN+rVV10."}, "relaxed_poses_above_the_lowest_in_r²SCAN+rVV10_eV": "0.00, 0.00, 0.00. These are the relaxations' own energies, before any search for a lower magnetic state.", "held_by": "4 bonds between its Cl and the face's Ti and 1 bond between its Mo and the face's N", "shortest_distances_Å": {"its Cl to the face's Ti": 2.42, "its Mo to the face's N": 2.23}, "its_most_stretched_bond": "Mo–Cl, by 10%", "states": {"the surface alone": {"bonded_neighbours_Å": {"Ti79": "N66 2.00, N104 2.12, N101 2.12, N92 2.12, N102 2.12", "Ti89": "N76 2.00, N102 2.12, N98 2.12, N101 2.12, N97 2.12"}, "bader_charges_e": {"Ti79": 1.84, "Ti89": 1.84}, "work_function_eV": 2.79, "d_band_centres_from_the_fermi_level_eV": {"Ti79": 0.6, "Ti89": 0.6}, "dipole_e_Å": -0.14}, "the free molecule": {"bonded_neighbours_Å": {"Mo105": "Cl110 2.22, Cl109 2.24, Cl106 2.24, Cl108 2.31, Cl107 2.31", "Cl109": "Mo105 2.24", "Cl110": "Mo105 2.22"}, "bader_charges_e": {"Mo105": 2.08, "Cl109": -0.39, "Cl110": -0.38}, "moments_muB": {"molecule": 1.0, "Mo105": 0.79}, "homo_lumo_gap_eV": {"r²SCAN+rVV10": 0.49}}, "the bound molecule": {"bonded_neighbours_Å": {"Ti79": "N104 2.10, N101 2.13, N92 2.13, N66 2.14, N102 2.16, Cl110 2.42", "Ti89": "N97 2.10, N98 2.13, N101 2.13, N76 2.14, N102 2.16, Cl109 2.42", "Mo105": "N102 2.23, Cl106 2.34, Cl109 2.44, Cl110 2.45, Cl108 2.45, Cl107 2.45", "Cl109": "Ti89 2.42, Mo105 2.44", "Cl110": "Ti79 2.42, Mo105 2.45"}, "bader_charges_e": {"Ti79": 1.89, "Ti89": 1.89, "Mo105": 1.62, "Cl109": -0.62, "Cl110": -0.62, "sum over the atoms from the gas": -1.43}, "moments_muB": {"cell": 1.15, "Ti79": -0.12, "Ti89": -0.12, "Mo105": 1.69, "Cl109": 0.06, "Cl110": 0.06}, "work_function_eV": 5.15, "dipole_e_Å": -1.68}}, "vibrations": {"method": "r²SCAN+rVV10, harmonic, with imaginary wavenumbers written as negative", "moving_atoms": "Cl5MoN", "zero_point_energy_less_the_reactants_eV": 0.04, "wavenumbers_per_cm": [534, 496, 496, 350, 298, 298, 282, 273, 252, 239, 239, 239, 148, 147, 136, 113, 113, 100, 80, 59, 59]}, "positions_Å": "N66 9.11 8.29 10.27; N76 6.63 9.94 10.27; Ti79 9.12 8.24 12.42; Ti80 10.82 10.78 12.41; Ti81 8.28 12.47 12.41; Ti89 6.58 9.93 12.41; N92 11.20 8.68 12.33; N97 4.53 9.52 12.32; N98 6.19 12.03 12.33; N101 7.03 7.85 12.33; N102 8.70 10.36 12.45; N104 9.53 6.18 12.32; Mo105 8.70 10.35 14.68; Cl106 8.70 10.35 17.02; Cl107 11.09 10.83 14.82; Cl108 8.22 12.74 14.82; Cl109 6.30 9.87 14.82; Cl110 9.18 7.96 14.82"}, "reactions": [{"sort": "scission of its Mo–Cl bond", "equation": "MoCl₅ → MoCl₄* + Cl*", "reacting_bonds": {"where_the_path's_search_began": "with only the ligand brought to a Ti atom bonded to five N", "bonds_to_break": ["Mo105–Cl109"], "pairs_that_the_search_drew_together": ["Cl109–Ti89"]}, "outcome": "One saddle was found on the path.", "values": [{"quantity": "barrier, from the bound molecule to the highest saddle", "eV": {"r²SCAN+rVV10": 0.94, "optB88-vdW": 0.83, "rev-vdW-DF2": 0.86, "RPBE": 0.88}, "agreement": "The slab's 3 methods with dispersion span 0.11 eV, or 12% of r²SCAN+rVV10's value."}, {"quantity": "energy of the highest saddle, from the reactants apart", "eV": {"r²SCAN+rVV10": -5.63, "optB88-vdW": -5.07, "rev-vdW-DF2": -4.83, "RPBE": -2.97}, "agreement": "The slab's 3 methods with dispersion agree on the sign, and span 0.80 eV, or 14% of r²SCAN+rVV10's value. RPBE, without dispersion, has the same sign as r²SCAN+rVV10."}, {"quantity": "reaction energy with all the products on the surface, from the reactants apart", "eV": {"r²SCAN+rVV10": -6.79, "optB88-vdW": -6.19, "rev-vdW-DF2": -5.97, "RPBE": -3.97}, "agreement": "The slab's 3 methods with dispersion agree on the sign, and span 0.82 eV, or 12% of r²SCAN+rVV10's value. RPBE, without dispersion, has the same sign as r²SCAN+rVV10."}], "states": [{"state": "the path's start", "is": "a minimum", "energy_eV": -6.57, "lengths_Å": {"Mo105–Cl109": 2.45, "Cl109–Ti89": 2.42}, "bonded_neighbours_Å": {"Ti89": "N97 2.10, N98 2.13, N101 2.13, N76 2.14, N102 2.16, Cl109 2.42", "Mo105": "N102 2.23, Cl106 2.34, Cl109 2.45, Cl108 2.45, Cl110 2.45, Cl107 2.45", "Cl109": "Ti89 2.42, Mo105 2.45"}, "bader_charges_e": {"Ti89": 1.9, "Mo105": 1.62, "Cl109": -0.62, "sum over the atoms from the gas": -1.43}, "moments_muB": {"cell": 1.15, "Ti89": -0.12, "Mo105": 1.7, "Cl109": 0.06}, "work_function_eV": 5.15, "dipole_e_Å": -1.68, "other_bonds_since_the_reactants": "Ti79–Cl110, Ti80–Cl107, Ti81–Cl108 and N102–Mo105 formed"}, {"state": "the saddle", "is": "a saddle", "energy_eV": -5.63, "lengths_Å": {"Mo105–Cl109": 3.46, "Cl109–Ti89": 2.82}, "imaginary_wavenumber_per_cm": 65, "bonded_neighbours_Å": {"Ti89": "N97 2.11, N101 2.11, N102 2.17, N98 2.18, N76 2.19, Cl109 2.82", "Mo105": "N102 2.21, Cl106 2.30, Cl110 2.42, Cl107 2.44, Cl108 2.46", "Cl109": "Ti88 2.47, Ti89 2.82"}, "bader_charges_e": {"Ti89": 1.79, "Mo105": 1.38, "Cl109": -0.67, "sum over the atoms from the gas": -1.67}, "moments_muB": {"cell": 0.81, "Ti89": -0.23, "Mo105": 1.26, "Cl109": 0.0}, "work_function_eV": 4.99, "dipole_e_Å": -1.58, "other_bonds_since_the_reactants": "Ti79–Cl110, Ti80–Cl107, Ti81–Cl108, Ti88–Cl109 and N102–Mo105 formed"}, {"state": "the path's end", "is": "a minimum", "energy_eV": -6.79, "lengths_Å": {"Mo105–Cl109": 5.2, "Cl109–Ti89": 4.05}, "bonded_neighbours_Å": {"Ti89": "N97 2.06, N101 2.13, N76 2.13, N98 2.14, N102 2.19, Cl106 2.45", "Mo105": "N102 2.03, Cl108 2.41, Cl106 2.41, Cl107 2.41, Cl110 2.44", "Cl109": "Ti88 2.32"}, "bader_charges_e": {"Ti89": 1.89, "Mo105": 1.39, "Cl109": -0.66, "sum over the atoms from the gas": -1.78}, "moments_muB": {"cell": 0.89, "Ti89": -0.03, "Mo105": 1.1, "Cl109": 0.0}, "work_function_eV": 4.51, "dipole_e_Å": -1.26, "other_bonds_since_the_reactants": "Ti79–Cl110, Ti80–Cl107, Ti81–Cl108, Ti88–Cl109, Ti89–Cl106 and N102–Mo105 formed"}], "vibrations_at_its_top": {"method": "r²SCAN+rVV10, harmonic, with imaginary wavenumbers written as negative", "moving_atoms": "Cl5MoN", "zero_point_energy_less_the_reactants_eV": 0.03, "wavenumbers_per_cm": [550, 507, 494, 373, 303, 288, 269, 247, 244, 239, 226, 149, 147, 145, 129, 126, 88, 80, 65, 60, -53]}, "positions_Å": {"the saddle": "N76 6.64 9.94 10.30; Ti79 9.11 8.25 12.44; Ti80 10.83 10.78 12.38; Ti81 8.25 12.46 12.40; Ti88 4.97 7.46 12.38; Ti89 6.58 9.87 12.48; N97 4.51 9.57 12.25; N98 6.17 12.01 12.34; N101 7.07 7.83 12.24; N102 8.70 10.35 12.39; Mo105 8.45 10.20 14.58; Cl106 7.66 10.08 16.74; Cl107 10.81 10.77 14.81; Cl108 8.05 12.61 14.81; Cl109 5.52 8.37 14.62; Cl110 9.09 7.87 14.81", "the path's end": "N76 6.63 9.94 10.27; Ti79 9.14 8.22 12.40; Ti80 10.83 10.78 12.43; Ti81 8.29 12.49 12.43; Ti88 4.95 7.42 12.48; Ti89 6.55 9.93 12.40; N97 4.53 9.52 12.33; N98 6.20 12.04 12.32; N101 7.03 7.86 12.33; N102 8.70 10.35 12.37; Mo105 8.77 10.47 14.40; Cl106 6.44 10.07 14.85; Cl107 11.10 10.87 14.87; Cl108 8.33 12.79 14.87; Cl109 4.77 7.17 14.78; Cl110 9.17 8.11 14.85"}}], "rates": {"about": "Rates are by transition-state theory, from each named method's energies on r²SCAN+rVV10's structures, with a value for each temperature. The spread is the range of the methods' logarithms. rev-vdW-DF2 and optB88-vdW are close kin, so their agreement shows little. Gases are ideal, with their translation, rigid rotation, symmetry number and spin. Calculated vibrations are r²SCAN+rVV10's harmonic ones, of the whole molecule and of the surface's light atoms that it engages. A small imaginary one counts as real, and any under 50 cm⁻¹ is raised to that. Every site is taken to cover 0.2 nm², to match the calculated one, to ignore its neighbours and to trap each molecule that strikes it while it's empty. Desorption follows from that by detailed balance. “At once” marks a constant over kT/h, about 10¹³ s⁻¹, where this theory fails and no spread is given. A reaction's rate is how fast an unreacted site is converted for good, if that were its only reaction. A product can fall back until its by-product leaves, or until a further step uses it up, which is assumed to take a second. Only the time that a site spends unreacted is counted, so a rate can exceed that step's. The rate includes the wait for a molecule, so it can't exceed the collisions, and methods that all reach that limit may still differ on the barrier. Tunnelling, other conformers and a weakly bound molecule's free gliding are left out, so the spread isn't the whole error. These are single steps on an ideal face, and not rates of growth.", "celsius": [150, 250, 350, 450], "gas_pressure_Pa": 10, "log10_collisions_with_a_site_per_second": [4.2, 4.1, 4.1, 4.1], "the_whole_molecule": {"vibrations": "calculated", "entropy_of_adsorption_J_per_mol_K_at_250_C_and_1_bar": -214, "desorption": {"log10_prefactor_per_second_at_250_C": 19.1, "arrhenius_activation_energy_eV_at_250_C": {"r²SCAN+rVV10": 6.46, "rev-vdW-DF2": 5.58, "optB88-vdW": 5.78}, "log10_rate_constant_per_second": {"r²SCAN+rVV10": [-57.8, -43.1, -33.1, -25.9], "rev-vdW-DF2": [-47.3, -34.6, -26.0, -19.8], "optB88-vdW": [-49.7, -36.6, -27.6, -21.2], "spread": [10.5, 8.5, 7.1, 6.1]}}, "log10_share_of_sites_taken_if_it_did_not_react": {"r²SCAN+rVV10": [0.0, 0.0, 0.0, 0.0], "rev-vdW-DF2": [0.0, 0.0, 0.0, 0.0], "optB88-vdW": [0.0, 0.0, 0.0, 0.0], "spread": [0.0, 0.0, 0.0, 0.0]}}, "reactions": [{"equation": "MoCl₅ → MoCl₄* + Cl*", "note": "By r²SCAN+rVV10 at 250 °C its product mostly falls back, so its rate rests on the assumed further step, and would be higher if that is quicker.", "vibrations": "calculated", "over_its_transition_state_from_the_bound_molecule": {"log10_prefactor_per_second_at_250_C": 12.8, "arrhenius_activation_energy_eV_at_250_C": {"r²SCAN+rVV10": 0.94, "rev-vdW-DF2": 0.86, "optB88-vdW": 0.83}, "log10_rate_constant_per_second": {"r²SCAN+rVV10": [1.6, 3.7, 5.2, 6.2], "rev-vdW-DF2": [2.5, 4.5, 5.8, 6.8], "optB88-vdW": [2.9, 4.8, 6.1, 7.0], "spread": [1.3, 1.1, 0.9, 0.8]}}, "log10_reverse_rate_constant_per_second": {"r²SCAN+rVV10": [-1.1, 1.5, 3.3, 4.6], "rev-vdW-DF2": [-0.9, 1.7, 3.5, 4.7], "optB88-vdW": [-0.7, 1.9, 3.6, 4.9], "spread": [0.4, 0.4, 0.3, 0.3]}, "log10_rate_of_first_reaching_its_product_per_site_per_second": {"r²SCAN+rVV10": [1.6, 3.6, 4.1, 4.1], "rev-vdW-DF2": [2.5, 4.0, 4.1, 4.1], "optB88-vdW": [2.9, 4.1, 4.1, 4.1], "spread": [1.3, 0.5, 0.0, 0.0]}, "log10_rate_per_site_per_second": {"r²SCAN+rVV10": [1.5, 2.2, 1.9, 1.6], "rev-vdW-DF2": [2.5, 2.8, 2.4, 2.1], "optB88-vdW": [2.8, 2.9, 2.5, 2.2], "spread": [1.3, 0.7, 0.6, 0.6]}}]}, "run_times": ["placing of the adsorbate's starts, by geometry alone: 2 s on 4 vCPUs (AMD EPYC).", "relaxations with a learned potential, and not DFT, 2 runs (110 atoms): 2 to 22 s each on one shared H100.", "anneals by molecular dynamics, and relaxations with a learned potential, and not DFT, 2 runs (110 atoms): 34 to 50 s each on one shared H100.", "search for poses with the learned potential PET-MAD-S 1.6.0 and D3 (110 atoms): 817 s on 16 vCPUs (AMD EPYC).", "r²SCAN+rVV10 relaxation, with the learned potential PET-MAD choosing the steps (104 atoms): 114 s on 16 vCPUs (AMD EPYC).", "r²SCAN+rVV10 single point, with a search for lower electronic states (104 atoms): 718 s on 16 vCPUs (AMD EPYC).", "r²SCAN+rVV10 relaxation of a molecule in the DFT code, with the learned potential PET-MAD choosing the steps (6 atoms): 102 s on 8 vCPUs (AMD EPYC).", "r²SCAN+rVV10 single point of a molecule in the DFT code, with a search for lower electronic states (6 atoms): 49 s on 8 vCPUs (AMD EPYC).", "r²SCAN+rVV10 relaxation, with the learned potential PET-MAD choosing the steps, 3 runs (110 atoms): 446 to 787 s each on 32 vCPUs (AMD EPYC).", "r²SCAN+rVV10 single point, with a search for lower electronic states, 4 runs (110 atoms): 225 to 315 s each on 32 vCPUs (AMD EPYC).", "search for the step's paths with the learned potential PET-MAD and D3(BJ) (110 atoms): 1,548 s on 16 vCPUs (AMD EPYC).", "r²SCAN+rVV10 search for saddles and their ends in the DFT code, with the learned potential PET-MAD choosing the steps (110 atoms): 3,767 s on 32 vCPUs (AMD EPYC).", "rev-vdW-DF2 single point of a molecule in the DFT code, with a search for lower electronic states (6 atoms): 35 s on 8 vCPUs (AMD EPYC).", "optB88-vdW single point of a molecule in the DFT code, with a search for lower electronic states (6 atoms): 52 s on 8 vCPUs (AMD EPYC).", "RPBE single point of a molecule in the DFT code, with a search for lower electronic states (6 atoms): 34 s on 8 vCPUs (Intel Xeon).", "rev-vdW-DF2 single point, with a search for lower electronic states (104 atoms): 510 s on 16 vCPUs (AMD EPYC).", "optB88-vdW single point, with a search for lower electronic states (104 atoms): 279 s on 16 vCPUs (AMD EPYC).", "RPBE single point, with a search for lower electronic states (104 atoms): 505 s on 16 vCPUs (AMD EPYC).", "rev-vdW-DF2 single points on 3 structures in the DFT code, with a search for lower electronic states (110 atoms): 684 s on 32 vCPUs (AMD EPYC).", "optB88-vdW single points on 3 structures in the DFT code, with a search for lower electronic states (110 atoms): 429 s on 32 vCPUs (AMD EPYC).", "RPBE single points on 3 structures in the DFT code, with a search for lower electronic states (110 atoms): 410 s on 32 vCPUs (AMD EPYC).", "r²SCAN+rVV10 force constants by finite differences in the DFT code, 3 runs (110 atoms): 1,945 to 2,111 s each on 32 vCPUs (AMD EPYC).", "r²SCAN+rVV10 force constants by finite differences in the DFT code (104 atoms): 295 s on 16 vCPUs (AMD EPYC).", "r²SCAN+rVV10 force constants by finite differences in the DFT code (6 atoms): 429 s on 8 vCPUs (AMD EPYC).", "rev-vdW-DF2 single point, with a search for lower electronic states (110 atoms): 185 s on 32 vCPUs (AMD EPYC).", "optB88-vdW single point, with a search for lower electronic states (110 atoms): 138 s on 32 vCPUs (AMD EPYC).", "RPBE single point, with a search for lower electronic states (110 atoms): 142 s on 32 vCPUs (AMD EPYC)."]}